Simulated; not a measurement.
{"step": "CH2CHCCH2O* → CHCHCCH2O* + H*", "face": "Ru(10-11)", "about": "Part of a network of reactions for the thermal atomic layer deposition of Ru on itself. The slab was cut from the crystal at rev-vdW-DF2's lattice (a = 2.711, c = 4.276 Å), and is 6.5 Å thick, with its lowest 50% of atoms held. In rev-vdW-DF2 its surface energy is 10% above that of the lowest face that was tried, (0001). In rev-vdW-DF2's tests of this slab with Cl, CO and an adatom, a finer k-mesh than the energies' moved an energy of adsorption by up to 0.02 eV (1.0%), a wider cell (where the site was the same) by 0.008 eV (0.4%), and more held layers by 0.09 eV (4.8%), where the percentages are of those energies' mean size.", "method": "Plane-wave PAW DFT in our DFT code. rev-vdW-DF2 made the structures and vibrations, from starts that learned potentials proposed, and r²SCAN+rVV10, optB88-vdW and RPBE are single points on those structures. optB88-vdW is close kin to rev-vdW-DF2, so their agreement shows little, and RPBE has no dispersion, so it binds large fragments too weakly. A star marks what is adsorbed. Each fragment is alone in its cell on a clean face, where a film that grows is crowded and rough. Energies are electronic, with no zero-point energy unless they say so. The slab is Ru56, with its lowest 28 atoms held, in a cell of 0.93 nm² by 22.5 Å, with a dipole correction. Its k-mesh is 2×2 shifted for structures and 3×3 for energies, which are extrapolated from a Gaussian smearing of 0.2 eV. Each energy had a search for lower electronic states. rev-vdW-DF2's also tested for a magnet, and the other methods have spin only where it found one. Wavenumbers are with the slab held still, so by the reduced mass the stretch of a bond to one of its atoms is too low, by up to about half where that atom is much the lighter. Reactants and products are each at their lowest found, and apart, from runs that aren't among those timed here. Atoms count as bonded within 1.22 times the sum of their covalent radii plus 0.1 Å, and hollows of different stacking aren't told apart.", "search": "The learned potential PET-MAD began 18 scans and 40 guesses with the bonds half made, and refined the lowest, which it also tried at 24 other places. Another learned potential climbed from 32 copies of the lowest tops. DFT tried 2 of the lowest paths, and a lower one may exist. Moves between sites and conformers are taken to be faster than the step. One calculator jumped between all these structures, which is the likely cause of any warning on its trajectory's energy.", "known_errors": ["Against 15 barriers of small molecules on Ru, Rh, Ir and NiAl, derived from measurements (three are those of functionals that match molecular beams, one of them RPBE), the mean absolute error was 0.41 eV (46% of the mean size) in rev-vdW-DF2, 0.50 (55%) in r²SCAN+rVV10, 0.35 (39%) in optB88-vdW and 0.16 (18%) in RPBE. On average rev-vdW-DF2 put the 7 from the gas 0.56 eV (77%) too low, the 5 splittings on the surface 0.29 eV (31%) too low and the 3 recombinations 0.28 eV (22%) too high. In rev-vdW-DF2, 29 differences between them of over 0.2 eV (0.87 on average) were 58% off, and 86% had the right sign. So rev-vdW-DF2 missed our pass mark (0.2 eV and 25%, with differences under 50% off and 85% right in sign). RPBE met it. Trends between faces are barely tested. No measured case had a halogen, a precursor or a large ligand, or was on Mo or a silicide.", "A random 162 steps were searched again on PET-MAD alone, about three times as hard and from another seed. In rev-vdW-DF2 its top was over 0.1 eV lower (about 14% of a typical barrier) in 24, and that much higher in 11. Only 10 of the lower ones were converged saddles that lead to the products, and those were at most 0.5 eV lower.", "As a test of the program alone, VASP made r²SCAN+rVV10 single points on the same structures for 1099 steps of smaller fragments without spin. Its barriers differed from our DFT code's by a mean 0.004 eV (0.6% of their mean size), and by at most 0.03."], "outcome": "The top is a saddle that was converged on DFT's forces, with a negative curvature along its mode. DFT relaxations from its two sides gave the structures before and after it. Those could stop at 0.05 eV/Å, so either may be a shelf and no true minimum.", "top_above_the_reactants_eV": {"rev-vdW-DF2": 0.27, "r²SCAN+rVV10": 0.28, "optB88-vdW": 0.31, "RPBE": 0.31, "range": "0.04 eV, 14% of their mean size (0.04 eV without RPBE)"}, "reaction_energy_eV": {"rev-vdW-DF2": -0.25, "r²SCAN+rVV10": -0.28, "optB88-vdW": -0.22, "RPBE": -0.21, "range": "0.07 eV, 29% of their mean size (0.06 eV without RPBE)", "signs": "agree"}, "rates": {"about": "By transition-state theory, at kT/h over the highest in free energy of the top and the two sides, with no tunnelling, diffusion or count of equivalent paths. Where two fragments meet, a constant is per site, and is to be multiplied by both coverages. The adsorbate's atoms vibrate harmonically on a rigid slab, with imaginary modes and those under 50 cm⁻¹ raised to that, which understates the entropy of what is loosely bound.", "°C": [200, 300, 400], "forward": {"rev-vdW-DF2_zero_point_change_to_the_top_eV": -0.12, "rev-vdW-DF2_prefactor_over_the_top_at_300_°C_per_s": "1.1e+13", "log10_rate_constant_per_s": {"rev-vdW-DF2": [11.3, 11.7, 11.9], "r²SCAN+rVV10": [11.2, 11.6, 11.9], "optB88-vdW": [10.9, 11.4, 11.7], "RPBE": [10.9, 11.3, 11.7], "range": [0.4, 0.4, 0.2], "range_without_RPBE": [0.4, 0.3, 0.2]}}, "backward": {"rev-vdW-DF2_zero_point_change_to_the_top_eV": -0.01, "rev-vdW-DF2_prefactor_over_the_top_at_300_°C_per_s": "9.9e+12", "log10_rate_constant_per_s": {"rev-vdW-DF2": [7.5, 8.5, 9.2], "r²SCAN+rVV10": [7.1, 8.1, 8.9], "optB88-vdW": [7.4, 8.4, 9.1], "RPBE": [7.5, 8.5, 9.2], "range": [0.4, 0.4, 0.3], "range_without_RPBE": [0.4, 0.4, 0.3]}}}, "in_rev-vdW-DF2": {"apart": {"CH2CHCCH2O*": "C to 2 Ru (×2); H to 1 Ru; C to 1 Ru; O to 2 Ru", "CHCHCCH2O*": "C to 2 Ru (×2); C to 1 Ru; O to 2 Ru", "H*": "H to 3 Ru"}, "along_the_path": {"before": {"eV_against_the_top_on_the_structures_mesh": -0.27, "parting_C1–H2_Å": 1.16, "bonded": "C to 2 Ru (×2); H to 1 Ru; C to 1 Ru; O to 2 Ru"}, "top": {"eV_against_the_top_on_the_structures_mesh": 0.0, "parting_C1–H2_Å": 1.61, "bonded": "C to 2 Ru (×2); H to 1 Ru; C to 1 Ru; O to 2 Ru"}, "after": {"eV_against_the_top_on_the_structures_mesh": -0.47, "parting_C1–H2_Å": 2.66, "bonded": "C to 2 Ru (×2); H to 3 Ru; C to 1 Ru; O to 2 Ru"}}, "at_the_top": {"bonds_to_the_slab_Å": {"C1–Ru(s)": [2.1, 2.13], "H2–Ru(s)": [1.67], "C4–Ru(s)": [2.42], "C6–Ru(s)": [2.04, 2.14], "O10–Ru(s)": [2.08, 2.08]}, "own_bonds_Å": {"C1–C4": 1.45, "C4–C6": 1.43, "C6–C7": 1.51, "C7–O10": 1.44}, "bader_charge_e": -1.07, "bader_charges_e": {"C1": -0.29, "C4": -0.09, "C6": -0.29, "C7": 0.49, "O10": -0.98}, "work_function_eV": {"clean": 5.2, "with_it": 4.49}, "d_band_centre_of_the_bonded_atoms_when_clean_eV": -1.38, "largest_move_of_a_slab_atom_Å": 0.1, "wavenumbers_cm-1": "832i 156 199 243 326 346 363 375 400 483 495 537 630 799 872 931 939 1004 1059 1166 1175 1198 1296 1362 1406 1797 2870 2908 2965 2994", "structure_Å": "C1 0.00 0.00 1.55; H2 1.60 0.02 1.41; H3 -0.08 -0.79 2.31; C4 -0.40 1.33 1.98; H5 -1.00 1.38 2.90; C6 0.15 2.53 1.46; C7 0.15 3.79 2.29; H8 -0.70 3.79 3.01; H9 1.09 3.86 2.87; O10 0.05 4.97 1.49; Ru(s) 1.21 -0.29 -0.18; Ru(s) -1.49 -0.31 0.09; Ru(s) -1.49 2.39 0.09; Ru(s) 1.21 2.43 -0.29; Ru(s) 1.21 5.13 -0.23; Ru(s) -1.48 5.14 0.10"}}, "run_times": ["a search for a fragment's poses with the learned potential PET-MAD (66 atoms): 482 s on 16 vCPUs (AMD EPYC).", "a search for a step's saddles with the learned potential PET-MAD (66 atoms): 902 s on 16 vCPUs (Intel Xeon).", "rev-vdW-DF2 search for a saddle and its ends in our DFT code, with the learned potential PET-MAD choosing the steps (66 atoms): 861 s on 16 vCPUs (Intel Xeon).", "rev-vdW-DF2 relaxation of a slab in our DFT code (56 atoms): 27 s on 16 vCPUs (AMD EPYC).", "rev-vdW-DF2 single point on a slab in our DFT code, with a search for lower electronic states, 3 runs (56 to 66 atoms): 19 to 218 s each on 16 vCPUs (AMD EPYC).", "r²SCAN+rVV10 single point on a slab in our DFT code, with a search for lower electronic states, 2 runs (56 to 66 atoms): 134 to 183 s each on 16 vCPUs (AMD EPYC).", "optB88-vdW single point on a slab in our DFT code, with a search for lower electronic states, 2 runs (56 to 66 atoms): 45 to 81 s each on 16 vCPUs (AMD EPYC, Intel Xeon).", "RPBE single point on a slab in our DFT code, with a search for lower electronic states, 2 runs (56 to 66 atoms): 65 to 102 s each on 16 vCPUs (AMD EPYC, Intel Xeon).", "searches for saddles and their ends with a learned potential, and not DFT (66 atoms): 20 s on one shared H100.", "rev-vdW-DF2 force constants of an adsorbate by finite differences in our DFT code, 2 runs (66 atoms): 300 to 341 s each on 16 vCPUs (AMD EPYC)."]}